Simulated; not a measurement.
{"formula": "NbW4Mo3", "space_group": "Pmmm", "property": "electric field gradients and quadrupole couplings", "method": {"name": "r²SCAN", "program": "dft", "known_error": "In our tests on 74 crystals, 83 quadrupole couplings of various elements lay typically 10% from the measured ones, and within 25% four times in five, though small ones can be far off."}, "notes": ["The gradients are for atoms at rest. Vzz is the tensor's principal value of largest size. A coupling is the size of eQVzz/h, for the isotope's tabulated quadrupole moment Q (Stone, IAEA, INDC(NDS)-0833, 2021). A site's number counts its element's sites in the structure's order.", "Spin–orbit coupling is left out, which can move the gradients at and beside W. In our tests it moved some heavy elements' by next to nothing, and Bi's in Bi₂Se₃ by over half.", "We haven't compared a gradient at W1, W2 and W3 with measurement, so the known error doesn't cover it."], "caution": "Some of these results are doubtful; see the notes after them.", "values": {"sites": {"Nb": {"Vzz_1e21_V_per_m2": -1.47, "asymmetry": 0.33, "Vzz_axis": "along a", "isotope": "93Nb", "quadrupole_coupling_size_MHz": 11.4, "highest_NQR_line_MHz": 1.88}, "W1": {"Vzz_1e21_V_per_m2": 4.83, "asymmetry": 0.13}, "W2": {"Vzz_1e21_V_per_m2": -2.09, "asymmetry": 0.29}, "W3": {"Vzz_1e21_V_per_m2": 2.29, "asymmetry": 0.82}, "Mo1": {"Vzz_1e21_V_per_m2": 0.48, "asymmetry": 0.81, "isotope": "95Mo", "quadrupole_coupling_size_MHz": 0.253, "highest_NQR_line_MHz": 0.069}, "Mo2": {"Vzz_1e21_V_per_m2": 1.09, "asymmetry": 0.19, "isotope": "95Mo", "quadrupole_coupling_size_MHz": 0.581, "highest_NQR_line_MHz": 0.173}}}, "structure": {"cell": {"a": 3.176, "b": 4.489, "c": 8.993}, "sites": [["Nb", "1a", 0, 0, 0], ["W", "1f", 0.5, 0.5, 0], ["W", "1h", 0.5, 0.5, 0.5], ["W", "2s", 0.5, 0, 0.2548], ["Mo", "1c", 0, 0, 0.5], ["Mo", "2r", 0, 0.5, 0.2522]], "relaxed_in": "r²SCAN", "starting_structure": "a calculated one from the Alexandria database"}, "ground_state": {"method": "r²SCAN", "program": "dft", "energy_above_hull_meV_per_atom": 28, "magnetic_order": "none"}, "notes_on_the_results": {"notes": ["At Nb, a coarser mesh of k-points changes the gradient by 7%.", "By Löwdin's projections, Nb's d orbitals hold 4.38 electrons, and dxy + dx²−y² − (dxz + dyz)/2 − dz² is −0.01, with z along the axis of Vzz. These counts move charge from anions to cations, so they compare only between sites with like neighbours, and to about 0.03 electron. A positive imbalance makes Vzz more positive, but uneven p orbitals, which aren't counted, often outweigh it.", "At W1, W2, W3, Mo1 and Mo2, a coarser mesh of k-points may change the gradient by up to a quarter, or by 0.04 × 10²¹ V/m² where it is small.", "Where the asymmetry is near 1, Vzz's sign and axis say little."]}, "run_times": {"this_property": ["r²SCAN single point with electric field gradients, 2 runs (8 atoms): 14 s (1,400 k-points) and 23 s (3,080 k-points) on 16 vCPUs (AMD EPYC).", "r²SCAN single point (8 atoms, 704 k-points): 32 s on 4 vCPUs (AMD EPYC).", "Together these used 12 vCPU-minutes."]}}